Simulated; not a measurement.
{"formula": "Bi2S3", "space_group": "Pnma", "property": "the elastic constants, and the bulk, shear and Young's moduli, in a hybrid", "method": {"name": "small strains in a hybrid, starting from the crystal as relaxed in HSEsol", "program": "dft", "run_in": "HSEsol", "as_run": ["The DFT code strained the relaxed crystal in HSEsol. Its stresses are corrected for a coarse k-mesh by runs of r²SCAN."], "by_quantity": ["bulk modulus: HSEsol, Hill's mean"], "in_general": "The crystal is strained slightly along each independent direction, in the hybrid that relaxed it and its own magnetic order. Each cell's atoms are relaxed on a coarse k-mesh, and r²SCAN's change of stress on a fine one corrects for that, except in a magnetic or correlated insulator, or where a strain nearly closes r²SCAN's gap. The moduli are Hill's means at 0 K. The DFT code relaxes the crystal and each strained cell's atoms, and gives the stresses. Our own scripts combine them and fit the constants."}, "notes": ["The DFT code strained the relaxed crystal in HSEsol. Its stresses are corrected for a coarse k-mesh by runs of r²SCAN."], "caution": "Some of these results are doubtful; see the notes after them.", "structure": {"cell": {"a": 11.32, "b": 3.948, "c": 11.012}, "sites": [["Bi", "4c", 0.017, 0.25, 0.1753], ["Bi", "4c", 0.34, 0.25, 0.9689], ["S", "4c", 0.0477, 0.25, 0.628], ["S", "4c", 0.2134, 0.25, 0.3086], ["S", "4c", 0.3775, 0.25, 0.5572]], "relaxed_in": "HSEsol", "starting_structure": "a measured one from the Crystallography Open Database"}, "values": {"bulk_modulus_in_GPa": 34, "shear_modulus_in_GPa": 19, "Young's_modulus_in_GPa": 49}, "notes_on_the_results": {"notes": ["Elastic constants in GPa (atoms relaxed under strains of about 1%, x along a and y in the plane of a and b): C₁₁ = 37.8, C₁₂ = 19.6, C₁₃ = 15.8, C₂₂ = 99.2, C₂₃ = 28.1, C₃₃ = 67.0, C₄₄ = 33.8, C₅₅ = 23.2, C₆₆ = 7.5.", "A polycrystal, by Hill's mean: bulk modulus 33.5 GPa, shear modulus 19.3 GPa, Young's modulus 48.6 GPa, Poisson's ratio 0.26. The crystal is so anisotropic that the mean is only a rough guide, since Reuss's and Voigt's bounds put the shear modulus between 16.3 and 22.3 GPa.", "Held at the hybrid's lattice and not its own, and with its atoms relaxed, r²SCAN gives a bulk modulus of 42.0 GPa and a shear modulus of 21.3 GPa."]}, "run_times": {"this_calculation": ["r²SCAN relaxation in a fixed cell for the elastic constants, 7 runs (20 atoms, 40 k-points): from 38 s to 56 s (both of those: 7 steps) on 16 vCPUs (AMD EPYC), summing to 5.2 min.", "HSEsol relaxation in a fixed cell for the elastic constants, 6 runs (20 atoms, 12 k-points): from 5.5 min (5 steps) to 10 min (6 steps) on 16 vCPUs (AMD EPYC), summing to 42 min.", "r²SCAN single point for the elastic constants, 12 runs (20 atoms): from 9 s (12 k-points) to 16 s (40 k-points) on 4 vCPUs (AMD EPYC), summing to 2.4 min.", "Together these used 13 vCPU-hours."]}}